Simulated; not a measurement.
{"material": "amorphous SiO₂/largely crystalline HfO₂ with an oxide layer of 75% Ti and 25% Nb", "family": "dipole layers between amorphous silica and largely crystalline hafnia", "design": {"dopant": "Ti", "codopant": "Nb", "share": 25}, "added_cations_1e14_per_cm2": {"Nb": 1.81, "Ti": 5.44}, "method": "Learned potentials made this structure. NEP89 quenched the two films, and PET-MAD relaxed them, and then, with every mass set to 25 u, melted the middle of the stack at 5000 K, held it at 3200 K for 4.5 ps, cooled it to 1400 K in 9 ps and then to 100 K, and relaxed it. r²SCAN at 500 eV (PAW, Γ point, dipole correction) then relaxed it for up to 12 steps, towards 0.12 eV/Å. Atoms tagged 0 stayed where the potentials put them, and those tagged 2 moved as one body. The undoped stacks' and crystalline oxides' values were calculated beforehand in the DFT code, with the same PAW files. A threshold shift is the vacuum step of a blank, which is the same stack with a layer of HfO₂, less this stack's.", "check_against_measurements": "This method missed its check: for six elements, differences between mean shifts were 0.32 V off, where 0.25 was allowed and predicting no change gives 0.44. That supports a large change's direction, and not its size. The other quantities are unchecked. No measured shift was compared for Nb. Measured with Ti alone, in other stacks: about +0.25 V for 1 nm of its oxide (Maeng et al., Applied Physics Letters 96, 082905, 2010).", "limits": "There is no silicon channel, gate metal or fixed charge, and the layer was put at the interface by hand. The potentials have no explicit long-range electrostatics. PET-MAD's energies favour large dipoles more than r²SCAN's do, so it probably exaggerates differences between layers. The slab's free faces can set its gap. The melt's height is fixed by an assumed volume for each oxide, which the added thickness mostly repeats.", "note": "This is one small glass. Its step scatters from glass to glass by 0.6 to 1.2 V, depending on the layer, so only the mean of many is a prediction. A state's shares are as the DFT code divides it among the atoms, and another division would give other shares.", "zero_of_the_shifts": "The blank only adds HfO₂ to HfO₂, which should shift nothing, yet its vacuum step lies 0.26 ± 0.05 V from that of the stack with no layer, for an unknown cause. So the zero of these shifts is unsure by about that much, and those from the blank were mostly more negative than the measured ones. This layer's mean shift is negative from the blank and positive from the stack with no layer, so the calculation doesn't show which way it moves a threshold.", "threshold_shift_of_all_cells_V": {"mean": -0.107, "standard_error": 0.066, "cells": 125, "mean_from_the_stack_with_no_layer": 0.155}, "r2SCAN": {"vacuum_step_hafnia_less_silica_eV": -1.096, "slab_gap_eV": 2.649, "highest_filled_state_shares": {"O": 0.95, "Si": 0.0, "Hf": 0.04, "Ti": 0.0, "Nb": 0.0}, "lowest_empty_state_shares": {"O": 0.18, "Si": 0.0, "Hf": 0.01, "Ti": 0.79, "Nb": 0.02}, "threshold_shift_V": -0.243, "largest_force_left_eV_per_angstrom": 0.1, "dopants": {"Nb": {"effective_coordination_number": 4.58, "oxygen_bond_angstrom": 1.937, "share_of_its_oxygens_on_Si": 0.09, "share_of_its_oxygens_on_Hf": 0.73}, "Ti": {"effective_coordination_number": 4.17, "oxygen_bond_angstrom": 1.869, "share_of_its_oxygens_on_Si": 0.36, "share_of_its_oxygens_on_Hf": 0.5}}, "Si_O_Si_bridges": 43, "oxygens_on_one_Si": 11, "O_O_bonds": 0}, "structure_from_the_learned_potentials": {"cell_angstrom": [10.5, 10.5, 30.0], "elements": "O Si O O O O Si O O O Si O O O Si O O Si O Si O Si O O O Si O Si Si O Si Si O O O O Si O O O O O Si O O O O O Si Si Si Si O O O O O O O O Si O O Si Si Si O O Si O Si O Hf O O O Hf Hf Hf O O O Hf Hf O O O Hf Hf O O Hf O O O O Hf O O Hf Hf Hf O O O O O O Hf O Hf O O O O O Hf O Hf Hf O Hf O Hf O O O O O O Hf O Hf O O O O O Hf Hf O O O O Ti Ti Nb O O O Ti O O O Ti Ti O O O O Nb O O O Ti O O O O", "tags": "1010111101100101101110101000101111011100001000010010101001000001011011002222222111221221121211111221122211222111212121212121212122112212121112111111111111111111111111111", "positions_angstrom": [[6.991, 0.492, 13.584], [9.276, 6.598, 9.15], [2.034, 0.338, 13.099], [2.996, 5.014, 5.433], [6.456, 1.865, 11.43], [8.591, 8.322, 12.298], [5.97, 10.104, 14.483], [0.334, 9.625, 11.235], [1.563, 6.036, 7.164], [8.68, 6.272, 10.611], [0.761, 0.472, 12.121], [9.256, 2.443, 7.718], [2.486, 1.594, 9.158], [8.372, 0.039, 10.938], [8.118, 1.306, 7.607], [4.865, 7.658, 10.376], [3.793, 5.979, 12.028], [5.619, 5.34, 8.704], [6.675, 5.172, 14.909], [3.247, 9.774, 13.264], [4.043, 9.32, 16.428], [3.418, 9.474, 7.687], [4.326, 10.315, 18.487], [8.483, 7.932, 8.632], [8.387, 7.193, 16.105], [4.455, 5.193, 6.136], [5.246, 6.572, 5.774], [1.819, 4.564, 6.5], [4.544, 9.228, 10.46], [4.248, 5.209, 7.794], [5.465, 9.839, 17.333], [1.606, 2.71, 10.059], [6.183, 8.343, 17.262], [8.207, 2.895, 13.116], [0.328, 7.123, 9.096], [6.521, 6.597, 12.178], [9.317, 9.706, 11.915], [2.442, 3.806, 11.005], [0.644, 3.569, 9.005], [4.739, 2.2, 7.85], [10.146, 8.079, 6.722], [4.772, 8.794, 7.111], [8.152, 6.773, 12.059], [6.522, 4.073, 8.185], [7.016, 1.912, 6.573], [3.622, 9.763, 9.29], [6.17, 6.789, 8.232], [5.937, 10.0, 10.421], [5.922, 2.996, 7.094], [5.887, 7.631, 6.858], [7.001, 0.684, 10.449], [8.675, 8.676, 7.206], [9.871, 0.322, 13.02], [8.685, 10.321, 7.255], [0.835, 1.79, 11.17], [0.257, 4.085, 6.397], [2.465, 3.141, 7.022], [8.89, 5.845, 13.178], [2.119, 8.528, 7.54], [7.323, 1.287, 9.021], [10.026, 3.853, 7.851], [3.101, 0.407, 6.954], [5.366, 3.873, 5.834], [5.166, 6.38, 11.289], [0.922, 7.451, 7.603], [6.823, 2.008, 12.99], [3.41, 4.126, 13.639], [9.201, 5.213, 8.251], [2.71, 4.778, 12.314], [5.482, 5.161, 10.276], [3.167, 1.871, 7.702], [7.318, 8.254, 6.368], [9.649, 2.464, 23.037], [8.294, 9.468, 24.498], [3.043, 5.964, 24.508], [8.294, 5.964, 24.499], [9.662, 5.963, 23.031], [6.992, 4.212, 24.137], [9.662, 9.465, 23.029], [5.305, 4.429, 19.445], [4.185, 9.51, 20.961], [5.203, 7.506, 19.597], [1.747, 7.714, 24.138], [6.999, 7.715, 24.129], [6.696, 5.821, 17.476], [8.235, 0.728, 22.547], [5.844, 2.466, 24.566], [8.46, 0.725, 20.251], [4.852, 6.031, 18.23], [2.986, 4.207, 22.556], [1.301, 5.411, 12.859], [1.739, 0.716, 24.145], [1.06, 3.338, 17.642], [9.648, 9.648, 20.985], [1.193, 7.062, 19.806], [10.498, 7.695, 14.395], [10.439, 8.733, 19.421], [0.592, 2.464, 24.567], [5.514, 4.212, 22.753], [8.161, 0.77, 17.056], [10.105, 3.422, 19.17], [4.41, 5.965, 23.035], [0.266, 4.212, 22.754], [5.854, 5.97, 24.557], [10.068, 5.126, 17.956], [4.362, 2.495, 21.025], [2.998, 7.716, 22.553], [5.513, 0.718, 22.753], [4.397, 2.466, 23.044], [8.49, 7.531, 19.652], [6.855, 7.817, 20.783], [6.627, 5.953, 21.305], [5.855, 9.463, 24.559], [9.145, 9.993, 15.854], [5.524, 7.716, 22.741], [8.891, 2.031, 18.435], [6.992, 0.717, 24.136], [2.339, 1.106, 16.814], [4.409, 9.466, 23.037], [2.994, 7.631, 15.773], [3.035, 2.467, 24.526], [8.534, 6.322, 18.082], [8.236, 4.205, 22.549], [5.246, 0.653, 20.181], [0.602, 5.968, 24.562], [1.443, 9.003, 16.401], [3.043, 9.467, 24.509], [6.808, 9.878, 20.698], [0.266, 0.719, 22.754], [2.984, 0.728, 22.558], [1.415, 5.902, 18.009], [6.829, 2.017, 20.448], [1.741, 4.212, 24.144], [8.286, 2.466, 24.516], [1.599, 6.169, 15.999], [0.276, 7.715, 22.744], [3.114, 7.34, 18.066], [8.249, 7.717, 22.544], [3.142, 7.883, 20.198], [6.864, 4.1, 20.683], [9.223, 10.122, 18.539], [0.602, 9.462, 24.56], [1.815, 9.532, 19.226], [3.586, 5.894, 20.757], [2.75, 2.834, 17.37], [2.573, 10.035, 17.529], [3.276, 3.98, 20.261], [2.897, 8.377, 13.975], [8.388, 4.618, 19.556], [3.722, 9.455, 11.785], [6.56, 7.155, 15.83], [6.255, 8.496, 14.55], [3.13, 4.81, 18.27], [3.349, 2.382, 18.965], [10.073, 8.497, 15.979], [0.07, 5.921, 14.091], [1.415, 4.064, 20.121], [5.833, 2.898, 13.917], [9.644, 2.315, 20.869], [4.619, 6.324, 15.941], [8.129, 3.914, 14.71], [6.593, 0.318, 18.314], [10.251, 7.603, 17.679], [4.188, 3.442, 16.196], [4.82, 4.223, 14.79], [6.201, 0.164, 16.019], [4.489, 0.008, 13.998], [7.991, 2.553, 15.921], [9.828, 4.559, 15.136]]}, "structure_after_r2SCAN": {"cell_angstrom": [10.5, 10.5, 30.0], "elements": "O Si O O O O Si O O O Si O O O Si O O Si O Si O Si O O O Si O Si Si O Si Si O O O O Si O O O O O Si O O O O O Si Si Si Si O O O O O O O O Si O O Si Si Si O O Si O Si O Hf O O O Hf Hf Hf O O O Hf Hf O O O Hf Hf O O Hf O O O O Hf O O Hf Hf Hf O O O O O O Hf O Hf O O O O O Hf O Hf Hf O Hf O Hf O O O O O O Hf O Hf O O O O O Hf Hf O O O O Ti Ti Nb O O O Ti O O O Ti Ti O O O O Nb O O O Ti O O O O", "tags": "1010111101100101101110101000101111011100001000010010101001000001011011002222222111221221121211111221122211222111212121212121212122112212121112111111111111111111111111111", "positions_angstrom": [[7.022, 0.346, 13.672], [9.276, 6.598, 9.15], [1.976, 0.356, 13.161], [2.996, 5.014, 5.433], [6.634, 1.725, 11.496], [8.632, 8.247, 12.323], [5.915, 10.055, 14.564], [0.409, 9.548, 11.281], [1.563, 6.036, 7.164], [8.699, 6.252, 10.617], [0.745, 0.448, 12.125], [9.256, 2.443, 7.718], [2.486, 1.594, 9.158], [8.438, -0.17, 10.773], [8.118, 1.306, 7.607], [4.778, 7.659, 10.489], [3.823, 5.882, 12.119], [5.619, 5.34, 8.704], [6.493, 5.049, 15.01], [3.218, 9.815, 13.274], [3.917, 9.319, 16.479], [3.418, 9.474, 7.687], [4.142, 10.234, 18.573], [8.483, 7.932, 8.632], [8.258, 7.087, 16.204], [4.455, 5.193, 6.136], [5.246, 6.572, 5.774], [1.819, 4.564, 6.5], [4.528, 9.244, 10.485], [4.248, 5.209, 7.794], [5.318, 9.869, 17.421], [1.591, 2.696, 10.063], [6.115, 8.42, 17.37], [8.223, 2.823, 13.258], [0.328, 7.123, 9.096], [6.532, 6.564, 12.183], [9.356, 9.607, 11.865], [2.393, 3.798, 11.029], [0.644, 3.569, 9.005], [4.739, 2.2, 7.85], [10.146, 8.079, 6.722], [4.772, 8.794, 7.111], [8.166, 6.704, 12.086], [6.522, 4.073, 8.185], [7.016, 1.912, 6.573], [3.622, 9.763, 9.29], [6.17, 6.789, 8.232], [5.952, 9.953, 10.389], [5.922, 2.996, 7.094], [5.887, 7.631, 6.858], [7.073, 0.584, 10.427], [8.675, 8.676, 7.206], [9.802, 0.299, 12.935], [8.685, 10.321, 7.255], [0.818, 1.746, 11.146], [0.257, 4.085, 6.397], [2.465, 3.141, 7.022], [8.851, 5.751, 13.22], [2.119, 8.528, 7.54], [7.323, 1.287, 9.021], [10.026, 3.853, 7.851], [3.101, 0.407, 6.954], [5.366, 3.873, 5.834], [5.15, 6.353, 11.336], [0.922, 7.451, 7.603], [6.906, 1.861, 13.074], [3.38, 3.943, 13.626], [9.201, 5.213, 8.251], [2.694, 4.715, 12.37], [5.458, 5.176, 10.271], [3.167, 1.871, 7.702], [7.318, 8.254, 6.368], [9.29, 2.557, 23.154], [7.936, 9.561, 24.614], [2.685, 6.057, 24.624], [7.935, 6.056, 24.616], [9.303, 6.056, 23.147], [6.634, 4.304, 24.253], [9.303, 9.558, 23.146], [5.042, 4.483, 19.556], [3.83, 9.632, 21.062], [4.947, 7.557, 19.692], [1.388, 7.806, 24.254], [6.64, 7.807, 24.246], [6.51, 5.889, 17.672], [7.877, 0.821, 22.664], [5.486, 2.559, 24.682], [8.083, 0.806, 20.353], [4.609, 6.052, 18.337], [2.627, 4.299, 22.673], [1.326, 5.395, 12.971], [1.381, 0.809, 24.261], [0.771, 2.864, 17.88], [9.302, 9.724, 21.089], [0.96, 7.179, 19.927], [10.341, 7.679, 14.431], [10.165, 8.853, 19.542], [0.233, 2.557, 24.684], [5.156, 4.304, 22.869], [7.979, 0.804, 17.148], [9.899, 3.373, 19.277], [4.051, 6.057, 23.152], [-0.093, 4.304, 22.871], [5.495, 6.062, 24.674], [10.034, 5.105, 18.117], [3.981, 2.565, 21.15], [2.639, 7.809, 22.67], [5.155, 0.811, 22.87], [4.039, 2.558, 23.161], [8.272, 7.568, 19.72], [6.626, 7.895, 20.849], [6.356, 6.032, 21.37], [5.496, 9.556, 24.676], [8.991, 9.959, 15.968], [5.166, 7.809, 22.858], [8.524, 2.088, 18.583], [6.634, 0.81, 24.253], [2.341, 1.079, 16.769], [4.05, 9.559, 23.154], [2.883, 7.686, 15.758], [2.677, 2.56, 24.642], [8.402, 6.28, 18.204], [7.878, 4.298, 22.665], [4.864, 0.779, 20.248], [0.244, 6.06, 24.678], [1.31, 8.988, 16.406], [2.684, 9.56, 24.626], [6.442, 9.949, 20.768], [-0.093, 0.811, 22.87], [2.626, 0.821, 22.675], [1.212, 6.184, 18.073], [6.453, 2.106, 20.565], [1.382, 4.304, 24.26], [7.927, 2.559, 24.633], [1.426, 6.248, 16.016], [-0.082, 7.808, 22.861], [2.916, 7.433, 18.155], [7.89, 7.809, 22.66], [2.91, 7.986, 20.287], [6.654, 4.186, 20.768], [9.003, 10.209, 18.633], [0.243, 9.554, 24.677], [1.56, 9.609, 19.241], [3.298, 5.959, 20.863], [2.527, 2.779, 17.489], [2.414, 10.032, 17.57], [3.01, 4.058, 20.383], [2.864, 8.392, 13.943], [8.176, 4.678, 19.626], [3.713, 9.614, 11.781], [6.399, 7.158, 16.001], [6.151, 8.448, 14.661], [2.763, 4.841, 18.374], [3.327, 2.332, 18.981], [9.914, 8.469, 16.03], [0.057, 5.908, 14.198], [1.199, 3.858, 20.306], [5.817, 2.677, 13.968], [9.265, 2.385, 20.995], [4.488, 6.452, 16.14], [8.073, 3.939, 14.782], [6.374, 0.423, 18.381], [10.072, 7.662, 17.79], [4.02, 3.435, 16.279], [4.769, 3.954, 14.808], [6.071, 0.174, 16.085], [4.459, 0.002, 14.046], [7.924, 2.59, 16.001], [9.757, 4.598, 15.26]]}, "run_times": ["melt and quench of 2 cells with the learned potential PET-MAD, 64 runs (169 atoms): 2,472 to 5,498 s each on 4 vCPUs (AMD EPYC, Intel Xeon).", "r²SCAN relaxation, 127 runs (169 atoms): 113 to 826 s each on 16 vCPUs (AMD EPYC, Intel Xeon).", "HSE06 single point, 4 runs (169 atoms): 507 to 950 s each on 16 vCPUs (AMD EPYC, Intel Xeon)."]}